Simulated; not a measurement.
{"formula": "Ti2SnO6", "space_group": "P-31m", "property": "point defect", "of": {"defect": "Sn on Ti's site"}, "method": {"name": "DD-RSH-CAM supercell at one k-point, with the atoms held where r²SCAN left them after a search in PBEsol, and corrected for its size", "program": "VASP 6.6.1, with our DFT code for the band gap and the permittivities, and pydefect 0.10.1 for the correction", "known_error": "This sort of defect wasn't checked systematically, but donors' levels deeper than 0.1 eV were 0.4 eV from measured ones on average, and anion vacancies' 0.2 eV."}, "notes": ["Charges from +2 to −2 were calculated, in a supercell of 72 atoms whose images lie 10.0 Å apart. There, at one mean-value k-point, away from Γ, VASP relaxed 15 defect structures with PBEsol, and then, with r²SCAN, the best at each charge that the defect held. A relaxation stops, often at its first step in the second functional, once it is predicted to gain under 4 meV more in the first or 8 meV in the second, and that gain is counted. One that runs out of steps may have up to 50 meV left. The size correction (after Kumagai and Oba) uses a static permittivity of 18 to 58 by axis.", "An electron that might trap itself beside it wasn't sought. Only the nearest neighbours are listed, so longer bonds may be left out.", "The remaining notes are on the crystal's structure and ground state.", "The gap in r²SCAN is typically 20 to 30% too narrow, by our tests."], "caution": "Some of these results are doubtful; see the notes after them.", "structure": {"cell": {"a": 5.012, "c": 4.449}, "sites": [["Ti", "2c", "1/3", "2/3", 0], ["Sn", "1b", 0, 0, 0.5], ["O", "6k", 0.3435, 0, 0.2356]], "relaxed_in": "r²SCAN", "starting_structure": "a calculated one from the Alexandria database"}, "values": {"host_band_gap_eV": 4.37, "stable_charges": null, "transition_levels": [{"charges": "+1/0", "above_valence_band_eV": null, "below_conduction_band_eV": null}]}, "ground_state": {"method": "r²SCAN", "program": "our DFT code", "energy_above_hull_meV_per_atom": 45, "magnetic_order": "none"}, "notes_on_the_results": {"notes": ["VASP then ran DD-RSH-CAM on two of the defect's structures and on the perfect cell, with the atoms held. Those are the states that were stable in r²SCAN or might become so, and the hybrid hasn't tested any other charge. The valence-band top is the perfect cell's highest level, moved by r²SCAN's step from its k-point to the true top, and the gap of 4.4 eV is DD-RSH-CAM's by our DFT code. These values leave out spin–orbit coupling, which hardly changes the ground state's gap. DD-RSH-CAM's share of exact exchange falls from 100% at short range to 18% at long range, which is the inverse of the crystal's electronic permittivity, and is half way between at 0.3 Å. Where a band edge is made of d levels whose shell isn't full, DD-RSH-CAM's gap can be far too wide: by 1 to 3 eV in the monoxides from MnO to NiO (Liu et al., 2020, J. Phys.: Condens. Matter 32, 015502). In our tests it is 0.7 eV too wide in TiO₂, whose shell is empty, and in LiCoO₂, whose cobalt has no moment, it is 6.5 eV where HSE06 gives 4.2.", "The study in r²SCAN has these doubts. A hole traps itself beside it by 0.55 eV, and in the perfect crystal by 0.49 eV, so the defect hardly binds it, and the energy and levels at a charge of +1 aren't counted. The hybrid ran only on its structures, so a level beside a charge of +1 isn't settled here either.", "As the Fermi level rises through the gap, the defect's charge seems to go from +1 to 0. (+1/0) isn't settled, and came out 1.04 eV above the valence-band top and 3.33 eV below the conduction-band bottom. No negative state was found to be stable in the gap.", "Counting from the valence-band top, the study from r²SCAN's energies, in HSE06's gap of 3.5 eV, has (+1/0) at 0.55 eV. That puts (+1/0) 2.92 eV below HSE06's conduction-band bottom. That study's energy at a charge of +1 isn't plain r²SCAN's, whose self-interaction tends to spread a carrier. The trapped hole's energy is taken from its orbital, as calculated in the same structure without that carrier. Not all of that study's levels are settled.", "At a charge of 0, it has 6 O at 2.03 Å, where Ti had 6 O at 1.95 Å. At a charge of +1, with one unpaired electron and 66% of the atoms' spin on one O, it has 6 O at 2.02 to 2.11 Å, where Ti had 6 O at 1.95 Å.", "At a charge of +1, DD-RSH-CAM leaves a force of 1.0 eV/Å, net of any in the perfect cell, on an atom, so that state might gain up to some tenths of an eV by relaxing. With self-interaction taken out, the study in r²SCAN traps a hole 0.55 eV from the valence-band top, at a charge of +1. Methods can differ by half an eV or more on such a carrier, even on one structure."]}, "run_times": {"this_property": ["Our DFT code, r²SCAN DFPT permittivity and Born charges with their ground state (9 atoms, 150 k-points, further k-points of its own for the field's response): 13 s on 4 vCPUs (Intel Xeon 6975P-C).", "Our DFT code, RPA@r²SCAN dielectric matrix at one q-point with its ground state (9 atoms, 2×2×2 k-mesh, 869 empty bands, 150 eV screening cutoff): 7 s on 4 vCPUs (AMD EPYC).", "Our DFT code, DD-RSH-CAM single point (9 atoms, 5×5×5 k-mesh): 17 s on 16 vCPUs (Intel Xeon).", "Our DFT code, DD-RSH-CAM's screened stand-in single point with band energies (9 atoms, 5×5×5 k-mesh, bands at 5 k-points): 53 s on 16 vCPUs (Intel Xeon).", "Our DFT code, r²SCAN single point (9 atoms, 5×5×5 k-mesh): 5 s on 4 vCPUs (Intel Xeon 6975P-C).", "Our DFT code, HSE06 single point with band energies (9 atoms, 5×5×5 k-mesh, bands at 5 k-points): 22 s on 16 vCPUs (AMD EPYC).", "Our DFT code, r²SCAN single point with band energies (9 atoms, 252 k-points, bands at 4 k-points): 5 s on 4 vCPUs (Intel Xeon 6975P-C).", "Our DFT code, r²SCAN DFPT Γ-point phonons, permittivity and Born charges with their ground state (9 atoms, 150 k-points, further k-points of its own for the field's response): 42 s on 4 vCPUs (Intel Xeon 6975P-C).", "pydefect, finite-size charge corrections, 17 runs: 2 to 3 s each on 4 vCPUs, summing to 45 s.", "Its runs, timed or not, include those on the perfect crystal, and the semilocal search for the defect's structures."]}}